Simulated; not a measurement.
{"formula": "Ta6Mo3Ir", "space_group": "P2_1/m", "property": "orbital make-up of the electronic states", "method": {"name": "r²SCAN, with Löwdin's projections of the states", "program": "our DFT code", "known_error": "In our tests on 61 crystals, our DFT code and VASP agreed within 0.05 eV on a centre and 1 point on a share nine times in ten, but another choice of orbitals often changes a share by 10 to 60% of itself, and typically moves a centre by 0.1 eV, or by 0.3 for an early metal's d and 0.7 for a metal's p."}, "notes": ["Our DFT code projects the states on free atoms' orbitals, made orthogonal by Löwdin's method, and our own script averages over energy, so counts and shares are approximate.", "A shell's centre is the mean energy of the middle 80% of its filled states, over all its element's atoms, and its marks are the means around their 10% and 90% points. Its count includes its share of the bonds, so a formally empty shell has one too.", "Energies are from the Fermi level, and states are counted down to −12 eV, or −17 for Ta 5d and Mo 4d. A shell may have gaps between its marks, so its centre is a mean and needn't be a level. Weight in a distant band can pull a mark far out, and the centre too.", "Densities of states are of both spins, and are converged to about 5%, except beside narrow peaks and in dips. Those at the Fermi level are averaged over about 0.1 eV, so beside a steep edge they take in its tail.", "The rest of the states lies in shells that aren't named, such as most elements' outer s, or in no orbital, as between the atoms. Most metals' empty p shells aren't projected on, so their neighbours' counts and shares take in part of that weight.", "These states are calculated without spin–orbit coupling, which would split Ir 5d and Ta 5d."], "structure": {"cell": {"a": 7.891, "b": 4.569, "c": 9.655, "beta": 105.87}, "sites": [["Ta", "2e", 0.0455, 0.25, 0.3985], ["Ta", "2e", 0.2489, 0.25, 0.9959], ["Ta", "2e", 0.3503, 0.25, 0.2959], ["Ta", "2e", 0.4452, 0.25, 0.5995], ["Ta", "2e", 0.6544, 0.25, 0.1992], ["Ta", "2e", 0.8574, 0.25, 0.8041], ["Mo", "2e", 0.1532, 0.25, 0.7018], ["Mo", "2e", 0.7472, 0.25, 0.5018], ["Mo", "2e", 0.9486, 0.25, 0.0999], ["Ir", "2e", 0.5507, 0.25, 0.9009]], "relaxed_in": "r²SCAN", "starting_structure": "a calculated one from the Alexandria database"}, "values": {"filled_shells": {"Ta 5d": {"electrons_per_atom": 3.9, "centre_eV": -2.3, "lower_mark_eV": -4.6, "upper_mark_eV": -0.6}, "Mo 4d": {"electrons_per_atom": 5.3, "centre_eV": -2.18, "lower_mark_eV": -4.2, "upper_mark_eV": -0.7}, "Ir 5d": {"electrons_per_atom": 7.8, "centre_eV": -3.87, "lower_mark_eV": -5.3, "upper_mark_eV": -1.8}}, "states_at_the_fermi_level_per_eV_per_atom": 0.51, "mean_states_per_eV_per_atom_in_ranges_from_the_fermi_level": {"−1.5 to 0 eV": 1.06, "−0.3 to 0 eV": 0.56, "0 to 0.3 eV": 0.5, "0 to 1.5 eV": 0.57}, "shares_at_the_fermi_level_percent": {"Ta 5d": 49, "Mo 4d": 28, "Ir 5d": 6, "the rest": 17}, "states_at_the_fermi_level_per_eV_per_atom_of_its_element": {"Ta 5d": 0.42, "Mo 4d": 0.47, "Ir 5d": 0.29}}, "ground_state": {"method": "r²SCAN", "program": "our DFT code", "energy_above_hull_meV_per_atom": 47, "magnetic_order": "none"}, "notes_on_the_results": {"notes": ["Within 1.5 eV of the Fermi level the density of states, per eV and atom and averaged over about 0.1 eV, is highest (1.42) at −1.35 eV. Within 1.5 eV of the Fermi level it is lowest (0.49) at +0.30 eV."]}, "run_times": {"this_property": ["Our DFT code, r²SCAN single point with density of states (20 atoms, 160 k-points, 945-point k-mesh for the density of states): 3.0 min on 16 vCPUs (Intel Xeon)."]}}